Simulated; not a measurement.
{"formula": "RaHf(AsO4)2", "space_group": "C2/m", "property": "relaxed structure and formation energy", "method": {"name": "r²SCAN", "program": "dft", "known_error": "On oxides and halides in our tests, it missed measured formation enthalpies by 0.07 eV per atom and volumes by 1% on average."}, "notes": ["A learned potential took the relaxation's first steps, and DFT finished it. No distortion of lower symmetry was looked for, except any that an order of spins or orbitals brings, so the crystal may be unstable against one.", "The values with spin–orbit coupling rest on a further run, with no atom moved. All the others leave it out.", "The hull is built from a list of measured and predicted phases of these elements, in the same method. Most of those were relaxed by a learned potential and then loosely by DFT, which in a few left the potential's cell as it was.", "In our tests the cohesive energies of 22 transition metals missed by 0.4 eV per atom on average, and a compound carries its elements' errors in proportion.", "A label such as O1 counts that element's sites, in the structure's order.", "The formation energy is relative to bcc Ra, hcp Hf, black As (not its usual form) and O₂ molecules.", "Our list of phases has no other structure of this formula, so none was compared.", "Nearly all the compounds of Ra from which the hull is built are copies of like elements' compounds, so a missing competing phase is likelier than usual.", "Radium has no stable isotope, so this crystal is radioactive.", "The gap in r²SCAN is typically 20 to 30% too narrow, by our tests."], "values": {"formation_energy_eV_per_atom": -2.403, "energy_above_hull_meV_per_atom": 0, "cohesive_energy_eV_per_atom": 5.43, "band_gap_eV": 4.85, "gap_is_direct": false, "least_direct_gap_eV": 4.89, "density_g_per_cm3": 5.74, "volume_Å3_per_atom": 16.46, "magnetic_order": "none", "formation_energy_with_spin_orbit_eV_per_atom": -2.4, "band_gap_with_spin_orbit_eV": 4.85, "least_direct_gap_with_spin_orbit_eV": 4.89, "dimensions_of_bonding": 3, "is_polar": false, "nearest_neighbours_Å": {"As–O": 1.66, "Hf–O": 2.03, "Ra–O": 2.88}, "neighbours": {"Ra": "10 O (2 at 2.88, 4 at 2.92 and 4 at 3.30 Å)", "Hf": "6 O (2 at 2.03 and 4 at 2.09 Å) [HfO₆ octahedron, angles 85 to 95°]", "As": "4 O (1 at 1.66, 1 at 1.68 and 2 at 1.70 Å) [AsO₄ tetrahedron, angles 107 to 117°]", "O1": "1 As at 1.68 Å and 1 Hf at 2.03 Å (As–O–Hf 146°)", "O2": "1 As at 1.66 Å and 3 Ra (1 at 2.88 and 2 at 3.30 Å)", "O3": "1 As at 1.70 Å, 1 Hf at 2.09 Å (As–O–Hf 136°) and 1 Ra at 2.92 Å"}, "lowest_mixture_of_other_formulas": [{"formula": "Hf2O(AsO4)2", "space_group": "C2/m", "share_of_atoms": 0.542, "formation_energy_eV_per_atom": -2.492, "structure_is_by_analogy": true}, {"formula": "Ra2As2O7", "space_group": "P-1", "share_of_atoms": 0.458, "formation_energy_eV_per_atom": -2.226, "structure_is_by_analogy": true}], "energy_above_that_mixture_meV_per_atom": -32}, "structure": {"cell": {"a": 8.72, "b": 5.567, "c": 8.158, "beta": 93.85}, "sites": [["Ra", "2a", 0, 0, 0], ["Hf", "2c", 0, 0, 0.5], ["As", "4i", 0.368, 0, 0.7114], ["O", "4i", 0.2295, 0, 0.5588], ["O", "4i", 0.3117, 0, 0.9018], ["O", "8j", 0.0216, 0.2528, 0.3141]], "relaxed_in": "r²SCAN", "before_relaxation": {"source": "a guess, made by putting other elements into another crystal's structure, with its cell estimated from like compounds, by learned potentials and a fit to DFT's volumes", "space_group": "C2/m", "cell": {"a": 8.72, "b": 5.619, "c": 8.116, "beta": 93.3}, "sites": [["Ra", "2a", 0, 0, 0], ["Hf", "2c", 0, 0, 0.5], ["As", "4i", 0.3663, 0, 0.7135], ["O", "4i", 0.2285, 0, 0.5606], ["O", "4i", 0.3092, 0, 0.9059], ["O", "8j", 0.0239, 0.2531, 0.3133]]}}, "notes_on_the_results": {"notes": ["Through its 10 O, Ra shares edges with 6 Ra, 2 Hf and 4 As, and corners with 2 As. Through its 6 O, Hf shares edges with 2 Ra, and corners with 6 As. Through its 4 O, As shares edges with 2 Ra, and corners with 1 Ra and 3 Hf.", "The relaxed crystal is itself among the listed phases, one built by analogy with a form of BaHfAs₂O₈.", "No moments survive from a start with parallel spins.", "The band gap is indirect, from the zone-boundary point k = (1, 0, 0) to Γ. The least direct gap lies at Γ. Here k is in the reciprocal axes of the conventional cell."]}, "run_times": {"relaxation_and_ground_state": ["The learned potential PET-MAD, first guess at the structure, which DFT may not use (12 atoms): 13 s on 4 vCPUs (AMD EPYC).", "r²SCAN single point, 3 runs (12 atoms): from 16 s (30 k-points) to 63 s (48 k-points, spin-polarised) on 4 vCPUs (Intel Xeon), summing to 2.3 min.", "r²SCAN relaxation (12 atoms, 48 k-points, 8 steps): 1.9 min on 4 vCPUs (Intel Xeon).", "r²SCAN single point with band energies (12 atoms, 48 k-points, bands at 103 k-points): 25 s on 16 vCPUs (Intel Xeon).", "r²SCAN single point with band energies (12 atoms, 48 k-points, bands at 20 k-points): 31 s on 4 vCPUs (Intel Xeon).", "r²SCAN+SOC single point with band energies (12 atoms, 30 k-points, bands at 10 k-points): 38 s on 16 vCPUs (Intel Xeon).", "Together these used 36 vCPU-minutes."]}}